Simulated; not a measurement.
{"formula": "Na8CeO6", "space_group": "R-3", "property": "refractive index and optical absorption", "method": {"name": "r²SCAN by independent particles, moved to HSE06's gap, without excitons, local fields, phonons or spin–orbit coupling", "program": "dft", "known_error": "In our tests on 54 crystals with direct gaps over 1.2 eV, it missed the refractive index measured below the gap by 3% on average, while Abbe numbers were about a quarter too high, and absorption near the edge was often only half the measured."}, "notes": ["r²SCAN misplaces the f levels of Ce, so the transitions from or to them are unreliable.", "The onsets share the error of HSE06's gap. In our three tests on gaps that end in an empty f level, HSE06 without spin–orbit coupling lay 0 to 1.1 eV above the measured optical gap.", "Coordinates of k are in the reciprocal axes of the conventional cell.", "The remaining notes are on the crystal's structure and ground state.", "The gap in r²SCAN is typically 20 to 30% too narrow, by our tests."], "caution": "Some of these results are doubtful; see the notes after them.", "values": {"refractive_index_at_long_wavelengths": 1.71, "electronic_permittivity": 2.94, "refractive_index_at_589_nm": 1.75, "refractive_index_at_589_nm_by_polarisation": {"across c": 1.75, "along c": 1.76}, "birefringence_at_long_wavelengths": 0.01, "birefringence_at_589_nm": 0.01, "abbe_number": 25, "onset_of_direct_absorption_at_1_per_μm_eV": 4.62, "onset_above_band_gap_eV": 0.28, "onset_of_direct_absorption_at_10_per_μm_eV": 4.69, "direct_absorption_at_589_nm_per_μm": 0, "efficiency_of_an_ideal_solar_cell_0.5_μm_thick_by_direct_absorption_percent": 0.0}, "structure": {"cell": {"a": 6.374, "c": 17.459}, "sites": [["Na", "6c", 0, 0, 0.3417], ["Na", "18f", 0.0204, 0.3802, 0.8817], ["Ce", "3a", 0, 0, 0], ["O", "18f", 0.0131, 0.303, 0.0763]], "relaxed_in": "r²SCAN", "starting_structure": "a guess, made by putting other elements into another crystal's structure, and relaxing or resizing it with learned potentials"}, "ground_state": {"method": "r²SCAN", "program": "dft", "energy_above_hull_meV_per_atom": 6, "magnetic_order": "none"}, "notes_on_the_results": {"notes": ["Every transition is moved up by 1.64 eV, which makes the least direct gap 4.35 eV, as in HSE06. That is also its band gap.", "The transition across r²SCAN's least direct gap, at a point near k = (0.63, −0.29, 0.07), is forbidden or nearly so: its Kane energy 2|p|²/m is under 0.01 eV. No transition at that point up to 3.0 eV higher has a mean Kane energy of 1 eV.", "The polarisations' onsets lie close together: their spread, from where one reaches 1 per μm to where all do, is 0.01 eV.", "Up to 11 eV, the mean ε₂, smoothed by 0.1 eV, has 5 peaks, of which the lowest in energy and the most prominent are 1.9 at 4.8 eV, 3.2 at 6.0 eV, 3.2 at 6.5 eV and 4.5 at 9.4 eV.", "Spin–orbit coupling, which is left out, narrows the band gap by 0.09 eV, and may move the onsets by as much."]}, "run_times": {"this_property": ["HSE06 single point with band energies (15 atoms, 4×4×4 k-mesh, bands at 2 k-points): 76 s on 16 vCPUs (Intel Xeon).", "r²SCAN single point with independent-particle optics (15 atoms, 98 k-points, 117 bands, k·p interpolation between the k-points): 69 s on 4 vCPUs (Intel Xeon).", "r²SCAN single point with independent-particle optics (15 atoms, 98 k-points, 1 k-point for the optics, 36 empty bands): 21 s on 4 vCPUs (Intel Xeon).", "Together these used 26 vCPU-minutes."]}}